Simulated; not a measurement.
{"formula": "Cu2NpI6", "space_group": "C2/m", "property": "magnetic ground state among collinear orders", "method": {"name": "r²SCAN+rVV10", "program": "dft", "known_error": "On compounds of Ce, Yb and the actinides in our tests, it told rightly whether a magnet has a net moment or is an antiferromagnet in 29 of 41, and gave moments to 30 of 43 that have no magnetic order."}, "notes": ["The moments are spins alone, and a site's is that within a sphere whose radius is about 0.4 of its atom's shortest bond.", "A label such as I1 counts that element's sites, in the structure's order.", "The values with spin–orbit coupling rest on a further run, with no atom moved and the spins started along c. All the others leave it out. A small change in an actinide's spin doesn't show that the coupling matters little.", "The polarisation is averaged over about 0.1 eV.", "r²SCAN binds monovalent Cu in halides too weakly against divalent Cu and the metal, by 0.3 to 0.5 eV for each Cu atom in our tests against measurement. So it makes the real CuCl, CuBr and CuI unstable, and halides with less Cu too stable.", "A partly filled 5f shell has several states in r²SCAN, and a calculation can end in one that is up to 0.1 eV per atom above the lowest, with another gap and another ranking of the magnetic orders.", "The moments on neptunium are the spins alone, without the orbital moment, which opposes the spin and is usually as large or larger. The real moments on neptunium, and their order, may be quite different, or they may vanish.", "Without a U, r²SCAN+rVV10 can turn an insulating oxide or halide with moments into a metal.", "r²SCAN+rVV10 can give a metal moments that are too large, or that the real one lacks, and can choose the wrong order."], "caution": "Some of these results are doubtful; see the notes after them.", "values": {"magnetic_order": "ferromagnetic", "kind_of_order_is_decided_in_this_method": false, "net_moment_μB_per_formula_unit": 3.03, "magnetisation_T": 0.1, "site_moments_μB": {"Cu": -0.19, "Np": 3.67, "I1": -0.05, "I2": -0.08, "I3": -0.04}, "spin_polarisation_at_fermi_level_percent": 78, "with_spin_orbit": {"sizes_of_spin_moments_μB": {"Cu": 0.1, "Np": 3.51}, "net_spin_moment_μB_per_formula_unit": 3.21}, "without_it_on_the_same_k_points": {"sizes_of_spin_moments_μB": {"Cu": 0.19, "Np": 3.67}, "net_spin_moment_μB_per_formula_unit": 3.01}, "list_of_orders": [{"order": "parallel spins", "energy_meV_per_magnetic_atom": 0}, {"order": "spins opposed in none of the Np–Np pairs at 4.26 Å, all at 8.27 Å and all at 10.06 Å", "energy_meV_per_magnetic_atom": 4.5}, {"order": "spins opposed in all of the Np–Np pairs at 4.26 Å, half at 8.27 Å and none at 10.06 Å", "energy_meV_per_magnetic_atom": 12.1}, {"order": "spins opposed in none of the Np–Np pairs at 4.26 Å, all at 8.27 Å and none at 10.06 Å", "energy_meV_per_magnetic_atom": 20}]}, "structure": {"cell": {"a": 15.989, "b": 4.255, "c": 10.06, "beta": 99.96}, "sites": [["Cu", "4i", 0.2077, 0, 0.4009], ["Np", "2a", 0, 0, 0], ["I", "4i", 0.047, 0, 0.307], ["I", "4i", 0.2132, 0, 0.6618], ["I", "4i", 0.3637, 0, 0.0246]], "relaxed_in": "r²SCAN+rVV10", "starting_structure": "a calculated one from the Alexandria database"}, "ground_state": {"method": "r²SCAN+rVV10", "program": "dft", "energy_above_hull_meV_per_atom": 64}, "notes_on_the_results": {"notes": ["By their coarse meshes of k-points, the list's energies can be several meV off.", "The crystal's relaxation moved far from the starting structure.", "The magnetic order is undecided, since the lowest states are too close to rank with confidence. One of them has opposed spins and no net moment, and the values are for another.", "This is the lowest state found from 18 collinear starts. The list's distances and energies, per Np, are from rougher runs with fewer k-points, on the structure relaxed from parallel spins. With the two compared states relaxed and with the full k-points, the best other state lies 2.8 meV per Np higher. The list leaves out further states, from +21 up.", "The minority spin has a gap of 2.20 eV, with the Fermi level within 0.05 eV of its lower edge. r²SCAN puts the filled 5f levels of neptunium too high and the empty ones too low, which can close a gap, and then makes its magnetic order and spin polarisation unreliable."]}}